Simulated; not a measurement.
{"formula": "CaCO3", "space_group": "R-3c", "property": "electric field gradients and quadrupole couplings", "method": {"name": "r²SCAN", "program": "dft", "known_error": "In our tests on 74 crystals, 83 quadrupole couplings of various elements lay typically 10% from the measured ones, and within 25% four times in five, though small ones can be far off."}, "notes": ["The gradients are for atoms at rest. Vzz is the tensor's principal value of largest size. A coupling is the size of eQVzz/h, for the isotope's tabulated quadrupole moment Q (Stone, IAEA, INDC(NDS)-0833, 2021).", "The remaining notes are on the crystal's structure and ground state.", "The gap in r²SCAN is typically 20 to 30% too narrow, by our tests."], "caution": "Some of these results are doubtful; see the notes after them.", "values": {"sites": {"Ca": {"Vzz_1e21_V_per_m2": -1.38, "asymmetry": 0.0, "isotope": "43Ca", "quadrupole_coupling_size_MHz": 1.36, "highest_NQR_line_MHz": 0.291}, "C": {"Vzz_1e21_V_per_m2": 3.13, "asymmetry": 0.0}, "O": {"Vzz_1e21_V_per_m2": 12.2, "asymmetry": 0.95, "Vzz_axis": "at right angles to c (towards a neighbouring C)", "isotope": "17O", "quadrupole_coupling_size_MHz": 7.55, "highest_NQR_line_MHz": 2.02}}}, "structure": {"cell": {"a": 5.003, "c": 16.966}, "sites": [["Ca", "6b", 0, 0, 0], ["C", "6a", 0, 0, 0.25], ["O", "18e", 0.2571, 0, 0.25]], "relaxed_in": "r²SCAN", "starting_structure": "a calculated one from the Materials Project"}, "measured": ["The measured quadrupole coupling of its Ca atoms is 1.39 ± 0.1 MHz, for ⁴³Ca, by nuclear magnetic resonance (quoted by Widdifield et al., Physical Chemistry Chemical Physics, 2014)."], "ground_state": {"method": "r²SCAN", "program": "dft", "energy_above_hull_meV_per_atom": 0, "magnetic_order": "none"}, "notes_on_the_results": {"notes": ["By Löwdin's projections, O's p orbital along the axis of Vzz holds 1.43 electrons, and the two across it 1.73 each on average. These counts move charge from anions to cations, so they compare only between sites with like neighbours, and to about 0.03 electron. In our tests such counts followed large changes of a gradient, but not always those of about 10%.", "Where the asymmetry is near 1, Vzz's sign and axis say little.", "The remaining notes are on the crystal's structure and ground state.", "The crystal's relaxation began in space group P2_1/c with 20 atoms in the primitive cell, and ended within 0.03 Å of the higher symmetry of space group R-3c."]}, "run_times": {"this_property": ["r²SCAN single point with electric field gradients (10 atoms, 320 k-points): 3 s on 4 vCPUs (AMD EPYC).", "r²SCAN single point (10 atoms, 320 k-points): 7 s on 4 vCPUs (AMD EPYC).", "Together these used 40 vCPU-seconds."]}}